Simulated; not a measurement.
{"formula": "La2RhIn6Sn2", "space_group": "P4/mmm", "property": "Bader charges", "method": {"name": "r²SCAN, with Bader's analysis of the density", "program": "our DFT code", "known_error": "In our tests on over 100 crystals, our DFT code's and VASP's mean charges of an element differed by 0.01 e in the median, and by about 0.3 e at most, in perchlorates, where our DFT code's match a calculation with all the electrons."}, "notes": ["Sites are numbered by element in the order of the structure's list, and are given only where an element's atoms differ by 0.05 e or more.", "A Bader charge is not an oxidation state: in a salt it's usually smaller, and in an alloy it also counts how the atoms share the space.", "Our own script averages the atoms' charges, and gives any maximum of the density on a bond between two like atoms of a non-metal or metalloid to those atoms.", "Electrons between the atoms, as in an electride, count as an atom's unless the density has a maximum there.", "The values leave out spin–orbit coupling."], "structure": {"cell": {"a": 4.717, "c": 12.569}, "sites": [["La", "2g", 0, 0, 0.305], ["Rh", "1a", 0, 0, 0], ["In", "2e", 0, 0.5, 0.5], ["In", "4i", 0, 0.5, 0.1164], ["Sn", "2h", 0.5, 0.5, 0.3047]], "relaxed_in": "r²SCAN", "starting_structure": "a calculated one, made by putting other elements into a structure from the Materials Project or the Crystallography Open Database and relaxing it with the learned potential PET-OMat"}, "values": {"mean_charges_e": {"La": 1.28, "Rh": -0.98, "In": -0.03, "Sn": -0.7}, "charges_of_unlike_sites_e": {"In1": -0.28, "In2": 0.1}, "mean_basin_volumes_Å3": {"La": 23.1, "Rh": 22.0, "In": 25.0, "Sn": 30.6}}, "ground_state": {"method": "r²SCAN", "program": "our DFT code", "energy_above_hull_meV_per_atom": 2, "magnetic_order": "none"}, "run_times": {"this_property": ["Our DFT code, r²SCAN single point with Bader charges (11 atoms, 324 k-points): 32 s on 4 vCPUs (AMD EPYC)."]}}